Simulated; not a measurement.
{"formula": "Ca3GaSb3", "space_group": "Pnma", "property": "band gap", "method": {"name": "HSE06, without phonons or spin–orbit coupling, but for the values that name the coupling", "program": "dft", "known_error": "In our tests on 27 semiconductors to which it gave under 1 eV, HSE06 missed the measured gap by 0.2 eV on average."}, "notes": ["The change that spin–orbit coupling makes to the gap is from HSE06 made self-consistent with it.", "In our tests on 16 gaps under 4 eV, HSE06 with the coupling was 0.2 eV narrower than measured on average, and it can be 1 eV narrower in an ionic crystal.", "The remaining notes are on the crystal's structure and ground state.", "The ground state's band edges weren't searched for again with spin–orbit coupling, so its gap with that may be too wide. The ground state's two gaps alone don't show whether spin–orbit coupling has inverted the bands."], "caution": "Some of these results are doubtful; see the notes after them.", "structure": {"cell": {"a": 12.807, "b": 4.47, "c": 14.249}, "sites": [["Ca", "4c", 0.0574, 0.25, 0.1121], ["Ca", "4c", 0.2738, 0.25, 0.2763], ["Ca", "4c", 0.3511, 0.25, 0.9942], ["Ga", "4c", 0.0699, 0.25, 0.7038], ["Sb", "4c", 0.0401, 0.25, 0.3492], ["Sb", "4c", 0.1161, 0.25, 0.8913], ["Sb", "4c", 0.2574, 0.25, 0.616]], "relaxed_in": "r²SCAN+rVV10", "starting_structure": "a guess, made by putting other elements into another crystal's structure, and relaxing or resizing it with learned potentials"}, "values": {"band_gap_eV": 0.18, "gap_type": "direct", "valence_top_at": "Γ", "conduction_bottom_at": "Γ", "least_direct_gap_eV": 0.18, "band_gap_with_spin_orbit_eV": 0.0}, "ground_state": {"method": "r²SCAN+rVV10", "program": "dft", "energy_above_hull_meV_per_atom": 2, "band_gap_eV": 0.0, "band_gap_with_spin_orbit_eV": 0.12, "magnetic_order": "none"}, "notes_on_the_results": {"notes": ["With the coupling, any gap is under 0.05 eV.", "The remaining notes are on the crystal's structure and ground state.", "The ground state's bands, in r²SCAN+rVV10, touch or overlap only slightly, and that functional can close a real gap."]}, "run_times": {"this_property": ["HSE06 single point with band energies, 6 runs (28 atoms): from 40 s (10 k-points, bands at 5 k-points) to 51 s (12 k-points, bands at 4 k-points) on 32 vCPUs (AMD EPYC), summing to 4.5 min.", "HSE06+SOC single point with band energies (28 atoms, 12 k-points, bands at 1 k-point): 18 min on 8 vCPUs (Intel Xeon).", "Together these used 4.7 vCPU-hours."]}}